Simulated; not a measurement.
{"formula": "YSc2PuO8", "space_group": "Cmmm", "property": "refractive index and optical absorption", "method": {"name": "r²SCAN by independent particles, moved to HSE06's gap, without excitons, local fields, phonons or spin–orbit coupling", "program": "dft", "known_error": "We have no test on magnets, and in our tests on 54 other crystals with direct gaps over 1.2 eV, it missed the refractive index measured below the gap by 3% on average."}, "notes": ["In a magnet one shift for all transitions is crude, and those within an ion's own shell, which colour many such crystals, are missing. With Pu, spin–orbit coupling could lower the edge by anything from almost nothing to about 1.2 eV, and no value from this spectrum is corrected for that. If p, d or f levels of Pu form a band edge, spin–orbit coupling mixes them, which can brighten a weak or forbidden transition, though not one that parity forbids, and can shrink the spread between polarisations. r²SCAN misplaces the f levels of Pu, so the transitions from or to them are unreliable.", "Spin–orbit coupling, which is left out, splits a partly filled f shell, and may change the gap and this spectrum markedly.", "The onsets share the error of HSE06's gap. We have no test on such magnets, and in our tests on four magnetic dioxides of actinides HSE06 missed the measured gap by 0.3 eV on average.", "The remaining notes are on the crystal's structure and ground state.", "A partly filled 5f shell has several states in r²SCAN, and a calculation can end in one that is up to 0.1 eV per atom above the lowest, with another gap and another ranking of the magnetic orders.", "r²SCAN puts the filled 5f levels of plutonium too high and the empty ones too low, so the real gap may be much wider than r²SCAN's, as it was by 1.5 to 2 eV in our tests of three dioxides.", "With spin–orbit coupling a gap in r²SCAN is usually too narrow, so it needn't be nearer the real one than the gap without.", "r²SCAN can choose the wrong magnetic order, or give one to a crystal that really has none."], "caution": "The crystal's structure or ground state is in some doubt; see the notes after the results.", "structure": {"cell": {"a": 6.874, "b": 6.875, "c": 6.722}, "sites": [["Y", "2a", 0, 0, 0], ["Sc", "4l", 0, 0.5, 0.2328], ["Pu", "2d", 0, 0, 0.5], ["O", "4i", 0, 0.317, 0], ["O", "4j", 0, 0.2865, 0.5], ["O", "8o", 0.1949, 0, 0.2754]], "relaxed_in": "r²SCAN", "starting_structure": "a calculated one from the Alexandria database"}, "values": {"refractive_index_at_long_wavelengths": 2.25, "electronic_permittivity": 5.04, "refractive_index_at_589_nm": 2.4, "refractive_index_at_589_nm_by_polarisation": {"along a": 2.29, "along b": 2.45, "along c": 2.46}, "birefringence_at_long_wavelengths": 0.138, "birefringence_at_589_nm": 0.169, "abbe_number": null, "onset_of_direct_absorption_at_1_per_μm_eV": 2.73, "onset_above_band_gap_eV": 0.05, "onset_of_direct_absorption_at_10_per_μm_eV": 3.0, "direct_absorption_at_589_nm_per_μm": 0, "efficiency_of_an_ideal_solar_cell_0.5_μm_thick_by_direct_absorption_percent": 8.1}, "ground_state": {"method": "r²SCAN", "program": "dft", "energy_above_hull_meV_per_atom": 117, "magnetic_order": "antiferromagnetic"}, "notes_on_the_results": {"notes": ["Every transition is moved up by 1.02 eV, which makes the least direct gap 2.71 eV, as in HSE06. The band gap in HSE06 is 2.67 eV, and without phonons nothing is absorbed between the two.", "The transition across r²SCAN's least direct gap is weak: its Kane energy 2|p|²/m is 0.02 eV, as a mean over polarisations (0.00 along a, 0.07 along b and 0.00 along c). The first transition at that point whose mean Kane energy is 1 eV or more lies 2.91 eV higher.", "Some polarisation reaches 1 per μm at 2.72 eV, and at 2.91 eV all of them do, a spread of 0.19 eV. By axis, it is first reached at 2.91 eV along a, 2.72 eV along b and 2.72 eV along c.", "Up to 10 eV, the mean ε₂, smoothed by 0.1 eV, has peaks of 3.5 at 3.8 eV, 3.7 at 5.1 eV, 5.8 at 7.2 eV and 4.4 at 9.5 eV.", "The mean index rises by 0.1822 from 656 to 486 nm, for an Abbe number of 7.7, which doesn't count, since the crystal absorbs at or near those wavelengths.", "Sunlight (AM1.5G) offers 4.3 mA/cm² above the band gap of 2.67 eV, of which a film 500 nm thick on a mirror, with no reflection at its front, absorbs 3.7. With only the radiative loss of a perfect absorber with that gap, a film's efficiency would be 8.1%.", "The remaining notes are on the crystal's structure and ground state.", "The ground state's moments on plutonium are the spins alone, without the orbital moments that spin–orbit coupling brings. The real moments on plutonium, and their order, may be quite different, or they may vanish."]}, "run_times": {"this_property": ["HSE06 single point with band energies, 2 runs (24 atoms, 30 k-points, bands at 9 k-points, spin-polarised): 4.6 to 8.5 min each on 16 vCPUs.", "PBEsol+U single point, 2 runs (24 atoms, 12 k-points, spin-polarised): 15 to 19 s each on 4 vCPUs (Intel Xeon).", "PBEsol+U search for the lowest filling of the orbitals (24 atoms, 12 k-points, spin-polarised, light settings): 55 s on 4 vCPUs (Intel Xeon).", "r²SCAN single point with independent-particle optics, 2 runs (24 atoms, 128 k-points, spin-polarised): 60 s (1 k-point for the optics, 88 empty bands) and 23 min (124 empty bands, k·p interpolation between the k-points) on 16 vCPUs (Intel Xeon).", "Together these used 9.9 vCPU-hours."]}}